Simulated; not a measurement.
{"formula": "BaCa2Ag2", "space_group": "P2_1/m", "property": "relaxed structure and formation energy", "method": {"name": "r²SCAN", "program": "dft", "known_error": "On alloys and other crystals with few anions or none in our tests, it missed measured formation enthalpies by 0.05 eV per atom and volumes by 1.5% on average. Its competing phases and elements may have used any of our builds. Put on one zero, their energies agreed within 0.13 meV per atom in nine of ten, but about one magnetic run in fifty ended in another state."}, "notes": ["The hull is built from a list of measured and predicted phases of these elements, in the same method. Most of those were relaxed by a learned potential and then loosely by DFT, which in a few left the potential's cell as it was.", "In our tests the cohesive energies of 22 transition metals missed by 0.4 eV per atom on average, and a compound carries its elements' errors in proportion.", "The states at the Fermi level are averaged over about 0.1 eV.", "A label such as Ca1 counts that element's sites, in the structure's order.", "The formation energy is relative to bcc Ba, fcc Ca and fcc Ag.", "Our list of phases has no other structure of this formula, so none was compared."], "structure": {"cell": {"a": 5.721, "b": 5.061, "c": 12.022, "beta": 102.72}, "sites": [["Ba", "2e", 0.2537, 0.25, 0.2314], ["Ca", "2e", 0.308, 0.25, 0.8898], ["Ca", "2e", 0.7718, 0.25, 0.5122], ["Ag", "2e", 0.3294, 0.25, 0.6337], ["Ag", "2e", 0.8566, 0.25, 0.9844]], "relaxed_in": "r²SCAN", "before_relaxation": {"source": "a calculated one from the Alexandria database", "space_group": "P2_1/m", "cell": {"a": 5.714, "b": 5.038, "c": 12.189, "beta": 100.4}, "sites": [["Ba", "2e", 0.2366, 0.25, 0.2335], ["Ca", "2e", 0.3181, 0.25, 0.8938], ["Ca", "2e", 0.7632, 0.25, 0.5081], ["Ag", "2e", 0.3166, 0.25, 0.6382], ["Ag", "2e", 0.8557, 0.25, 0.9845]]}}, "values": {"formation_energy_eV_per_atom": -0.202, "energy_above_hull_meV_per_atom": 51, "cohesive_energy_eV_per_atom": 2.59, "band_gap_eV": 0.0, "states_at_fermi_level_per_eV_per_atom": 0.7, "unenhanced_sommerfeld_coefficient_mJ_per_K2_per_mol_of_atoms": 1.66, "density_g_per_cm3": 4.24, "volume_Å3_per_atom": 33.96, "magnetic_order": "none", "dimensions_of_bonding": 3, "is_polar": false, "nearest_neighbours_Å": {"Ag–Ag": 2.99, "Ca–Ag": 3.04, "Ba–Ag": 3.32}, "neighbours": {"Ba": "5 Ag (1 at 3.32, 2 at 3.58 and 2 at 3.61 Å) and 8 Ca at 3.97 to 4.19 Å", "Ca1": "5 Ag at 3.04 to 3.20 Å, 2 Ca at 3.96 Å and 5 Ba (2 at 4.05, 2 at 4.10 and 1 at 4.19 Å)", "Ca2": "4 Ag (2 at 3.06, 1 at 3.19 and 1 at 3.20 Å), 4 Ca (2 at 3.69 and 2 at 3.97 Å) and 3 Ba (1 at 3.97 and 2 at 4.02 Å)", "Ag1": "5 Ca at 3.06 to 3.20 Å and 2 Ba at 3.61 Å", "Ag2": "2 Ag at 2.99 Å, 4 Ca (1 at 3.04, 1 at 3.09 and 2 at 3.20 Å) and 3 Ba (1 at 3.32 and 2 at 3.58 Å)"}, "lowest_mixture_of_other_formulas": [{"formula": "Ba2Ca3Ag4", "space_group": "P2_1/c", "share_of_atoms": 0.654, "formation_energy_eV_per_atom": -0.272, "structure_is_from": "Alexandria"}, {"formula": "Ca5Ag3", "space_group": "I4/mcm", "share_of_atoms": 0.291, "formation_energy_eV_per_atom": -0.257, "structure_is_from": "the Materials Project"}, {"formula": "Ba", "share_of_atoms": 0.054}], "energy_above_that_mixture_meV_per_atom": 51}, "notes_on_the_results": {"notes": ["DFT reaches this structure both by itself and after a learned potential has taken the relaxation's first steps. No distortion of lower symmetry was looked for, except any that an order of spins or orbitals brings, so the crystal may be unstable against one.", "No lower state came from starting with parallel spins."]}, "run_times": {"relaxation_and_ground_state": ["The learned potential PET-MAD, first guess at the structure, which DFT may not use (10 atoms): 17 s on 4 vCPUs (AMD EPYC).", "r²SCAN single point, 3 runs (10 atoms): from 15 s (96 k-points, light settings) to 47 s (32 k-points, spin-polarised) on 4 vCPUs (Intel Xeon), summing to 1.8 min.", "r²SCAN single point, 3 runs (10 atoms): from 19 s (270 k-points) to 24 s (96 k-points, spin-polarised, light settings) on 16 vCPUs (Intel Xeon), summing to 63 s.", "r²SCAN relaxation, 4 runs (10 atoms): from 16 s (120 k-points, 2 steps) to 1.9 min (120 k-points, spin-polarised, 7 steps) on 16 vCPUs (Intel Xeon), summing to 4.3 min.", "r²SCAN single point with band energies (10 atoms, 140 k-points, bands at 222 k-points): 31 s on 16 vCPUs (Intel Xeon).", "Together these used 1.7 vCPU-hours."]}}